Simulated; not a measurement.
{"formula": "Li(H2Se)(SeH)", "space_group": "C2/m", "property": "orbital make-up of the electronic states", "method": {"name": "r²SCAN+rVV10, with Löwdin's projections of the states", "program": "our DFT code", "known_error": "In our tests on 61 crystals, our DFT code and VASP agreed within 0.05 eV on a centre and 1 point on a share nine times in ten, but another choice of orbitals often changes a share by 10 to 60% of itself, and typically moves a centre by 0.1 eV, or by 0.3 for an early metal's d and 0.7 for a metal's p."}, "notes": ["Our DFT code projects the states on free atoms' orbitals, made orthogonal by Löwdin's method, and our own script averages over energy, so counts and shares are approximate.", "A shell's centre is the mean energy of the middle 80% of its filled states, over all its element's atoms, and its marks are the means around their 10% and 90% points. Its count includes its share of the bonds, so a formally empty shell has one too.", "Energies are from the valence-band top, and states are counted down to −12 eV, or −17 for Se 4p. A shell may have gaps between its marks, so its centre is a mean and needn't be a level. Weight in a distant band can pull a mark far out, and the centre too.", "The shares of the highest filled and the lowest empty state are means over any states that are degenerate with them. Those within 0.3 eV can differ, since a flatter band nearby can outweigh that state.", "These states are calculated without spin–orbit coupling, which would split Se 4p.", "The remaining notes are on the crystal's structure and ground state.", "The gap in r²SCAN+rVV10 is typically 20 to 30% too narrow, by our tests."], "caution": "Some of these results are doubtful; see the notes after them.", "structure": {"cell": {"a": 9.843, "b": 11.05, "c": 4.474, "beta": 109.57}, "sites": [["Li", "4g", 0, 0.1377, 0], ["H", "4i", 0.2627, 0, 0.8948], ["H", "8j", 0.1169, 0.3451, 0.6082], ["Se", "4h", 0, 0.2505, 0.5], ["Se", "4i", 0.2217, 0, 0.1816]], "relaxed_in": "r²SCAN+rVV10", "starting_structure": "a calculated one, made by putting other elements into a structure from the Materials Project or the Crystallography Open Database and relaxing it with the learned potential PET-OMat"}, "values": {"filled_shells": {"H 1s": {"electrons_per_atom": 0.6, "centre_eV": -4.61, "lower_mark_eV": -5.4, "upper_mark_eV": -3.5}, "Se 4p": {"electrons_per_atom": 4.6, "centre_eV": -2.12, "lower_mark_eV": -4.9, "upper_mark_eV": -0.3}}, "shares_within_0.3_eV_of_the_valence_band_top_percent": {"Se 4p": 98, "the rest": 2}, "shares_within_0.3_eV_of_the_conduction_band_bottom_percent": {"H 1s": 35, "Se 4p": 20, "the rest": 45}, "shares_of_the_highest_filled_state_percent": {"Se 4p": 98, "the rest": 2}, "shares_of_the_lowest_empty_state_percent": {"H 1s": 27, "Se 4p": 9, "the rest": 64}}, "ground_state": {"method": "r²SCAN+rVV10", "program": "our DFT code", "energy_above_hull_meV_per_atom": 39, "magnetic_order": "none"}, "notes_on_the_results": {"notes": ["The rest of the states lies in shells that aren't named, such as most elements' outer s, or in no orbital, as between the atoms. At the conduction-band bottom it is so large that the named shells are a poor description. Most metals' empty p shells aren't projected on, so their neighbours' counts and shares take in part of that weight."]}, "run_times": {"this_property": ["Our DFT code, r²SCAN+rVV10 single point with density of states (12 atoms, 96 k-points, 832-point k-mesh for the density of states): 16 s on 16 vCPUs (Intel Xeon)."]}}